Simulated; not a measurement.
{"formula": "Ca2Co3O8", "space_group": "P-1", "property": "band gap and magnetic moments under pressure", "method": {"name": "r²SCAN+U (U = 2.3 eV on Co), from cells of slightly less and more volume with the shape and atoms relaxed, at 0 K", "program": "dft", "known_error": "In our tests of r²SCAN on nine mostly stiff crystals without moments, the gap's dE/d ln V was on average 1.0 eV from the measured one and its dE/dP 7 meV per GPa, though a soft crystal's error per GPa can be many times that, and those tests say nothing of a magnet's slopes."}, "notes": ["The remaining notes are on the crystal's structure and ground state.", "In our tests on oxides, the gap in r²SCAN with a U missed measured ones by 0.5 eV on average, and was about as often too wide as too narrow.", "r²SCAN+U can choose the wrong magnetic order, or give one to a crystal that really has none.", "With a U, an order of the d orbitals can distort a crystal far more than it really does."], "caution": "Some of these results are doubtful; see the notes after them.", "structure": {"cell": {"a": 4.899, "b": 5.729, "c": 6.114, "alpha": 116.89, "beta": 107.35, "gamma": 90.07}, "sites": [["Ca", "2i", 0.1725, 0.7216, 0.4505], ["Co", "1a", 0, 0, 0], ["Co", "2i", 0.4951, 0.2559, 0.0006], ["O", "2i", 0.1059, 0.6824, 0.8093], ["O", "2i", 0.1153, 0.1237, 0.8021], ["O", "2i", 0.4036, 0.0887, 0.1924], ["O", "2i", 0.4644, 0.5895, 0.2052]], "relaxed_in": "r²SCAN+U (U = 2.3 eV on Co)", "starting_structure": "a calculated one from the Materials Project"}, "values": {"gap_slope_with_pressure_meV_per_GPa": -5.4, "gap_slope_with_log_volume_eV": 0.79, "least_direct_gap_slope_with_log_volume_eV": 0.38, "log_moment_slope_with_log_volume": 0.78, "hydrostatic_bulk_modulus_GPa": 146}, "ground_state": {"method": "r²SCAN+U", "program": "dft", "energy_above_hull_meV_per_atom": 40, "band_gap_eV": 1.53, "magnetic_order": "ferrimagnetic", "kind_of_order_is_decided_in_this_method": false}, "notes_on_the_results": {"notes": ["With 2% less and more volume (steps of 0.02 in ln V), and the shape and atoms relaxed, in the same magnetic order, the pressure changes by +3.04 and −2.80 GPa, which is a bulk modulus of 146 GPa. Each 1% of volume changes a by 0.25%, b by 0.34% and c by 0.50%, and the angles too.", "The r²SCAN+U gap changes by −15 meV when squeezed and by +16 meV when stretched, so dE/d ln V is 0.79 eV and dE/dP is −5.4 meV per GPa.", "The least direct gap changes by −9 meV when squeezed and by +6 meV when stretched, so its dE/d ln V is 0.38 eV and its dE/dP is −2.6 meV per GPa.", "The integral of the spin density's size, which is 0.29 μB per atom, changes by −1.48% when squeezed and by +1.63% when stretched, so d ln m/d ln V is 0.78. The net moment doesn't change.", "A slope of under 1 eV in the volume is within the method's error, so even its sign is unsure.", "The remaining notes are on the crystal's structure and ground state.", "The crystal's relaxation began in space group C2/m with 13 atoms in the primitive cell, and didn't keep that symmetry.", "Learned potentials relaxed some other structures of this formula and put them higher, and DFT didn't calculate them, so one may still be lower.", "The magnetic order is undecided, since the lowest states are too close to rank with confidence."]}, "run_times": {"this_property": ["r²SCAN+U relaxation in a fixed cell, 9 runs (13 atoms, 288 k-points, spin-polarised): from 55 s (2 steps) to 3.0 min (7 steps) on 16 vCPUs (AMD EPYC), summing to 17 min.", "r²SCAN+U single point with band energies, 3 runs (13 atoms, 288 k-points, spin-polarised): from 46 s to 73 s (both of those: bands at 125 k-points) on 16 vCPUs (AMD EPYC), summing to 2.8 min.", "Together these used 5.2 vCPU-hours."]}}